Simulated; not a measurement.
{"formula": "LuYCr2O8", "space_group": "F222", "property": "orbital make-up of the electronic states", "method": {"name": "r²SCAN+U (U = 1 eV on Cr), with Löwdin's projections of the states", "program": "our DFT code", "known_error": "In our tests on eleven compounds of Cr to Ni, VASP's U, which acts on other orbitals than our DFT code's, gave the d states 1 to 9 points more of the valence edge, in one made the lowest empty state another band's, and moved the d states' centre up by up to 0.4 eV and the anion's p down by up to 0.6 in the five where those were compared, while another choice of orbitals often changes a share by 10 to 60% of itself."}, "notes": ["Our DFT code projects the states on free atoms' orbitals, made orthogonal by Löwdin's method, and our own script averages over energy, so counts and shares are approximate.", "A shell's centre is the mean energy of the middle 80% of its filled states, over all its element's atoms, and its marks are the means around their 10% and 90% points. Its count includes its share of the bonds, so a formally empty shell has one too.", "What a shell has below the lowest energy that is counted, as in the 2s bands of N, O and F, is left out, so its count can be short.", "Energies are from the valence-band top, and states are counted down to −12 eV. A shell may have gaps between its marks, so its centre is a mean and needn't be a level. Weight in a distant band can pull a mark far out, and the centre too.", "The U lowers the filled states of the shell that it acts on and raises the empty ones, so these figures depend on its size.", "The shares of the highest filled and the lowest empty state are means over any states that are degenerate with them. Those within 0.3 eV can differ, since a flatter band nearby can outweigh that state.", "The rest of the states lies in shells that aren't named, such as most elements' outer s, or in no orbital, as between the atoms. Most metals' empty p shells aren't projected on, so their neighbours' counts and shares take in part of that weight.", "The d shells of Lu and Y are wide enough to take in part of the neighbours' states, so their weight in the filled states can be too high.", "r²SCAN puts Lu's filled 4f levels too high, so their centre is too shallow.", "These states are calculated without spin–orbit coupling, which would split Lu 4f.", "The remaining notes are on the crystal's structure and ground state.", "r²SCAN+U can choose the wrong magnetic order, or give one to a crystal that really has none.", "With a U, an order of the d orbitals can distort a crystal far more than it really does."], "caution": "The crystal's structure or ground state is in some doubt; see the notes after the results.", "structure": {"cell": {"a": 6.208, "b": 9.961, "c": 10.003}, "sites": [["Lu", "4a", 0, 0, 0], ["Y", "4d", 0.25, 0.25, 0.75], ["Cr", "4b", 0, 0, 0.5], ["Cr", "4c", 0.25, 0.25, 0.25], ["O", "16k", 0.077, 0.1592, 0.155], ["O", "16k", 0.1765, 0.0939, 0.5887]], "relaxed_in": "r²SCAN+U (U = 1 eV on Cr)", "starting_structure": "a calculated one from the Materials Project"}, "values": {"filled_shells": {"Lu 5d": {"electrons_per_atom": 1.1, "centre_eV": -4.7, "lower_mark_eV": -6.1, "upper_mark_eV": -2.7}, "Lu 4f": {"electrons_per_atom": 14.0, "centre_eV": -3.55, "lower_mark_eV": -4.0, "upper_mark_eV": -3.1}, "Y 4d": {"electrons_per_atom": 1.1, "centre_eV": -4.65, "lower_mark_eV": -6.1, "upper_mark_eV": -2.7}, "Cr 3d": {"electrons_per_atom": 3.9, "centre_eV": -4.97, "lower_mark_eV": -6.2, "upper_mark_eV": -1.2}, "O 2p": {"electrons_per_atom": 4.8, "centre_eV": -4.11, "lower_mark_eV": -5.9, "upper_mark_eV": -2.4}}, "shares_within_0.3_eV_of_the_valence_band_top_percent": {"Cr 3d": 48, "O 2p": 44, "Lu 5d": 2, "Y 4d": 2, "the rest": 5}, "shares_within_0.3_eV_of_the_conduction_band_bottom_percent": {"Cr 3d": 54, "O 2p": 36, "Lu 5d": 2, "Y 4d": 2, "the rest": 4}, "shares_of_the_highest_filled_state_percent": {"O 2p": 49, "Cr 3d": 45, "Y 4d": 1, "Lu 5d": 1, "the rest": 4}, "shares_of_the_lowest_empty_state_percent": {"Cr 3d": 57, "O 2p": 32, "Y 4d": 5, "Lu 5d": 4, "the rest": 3}, "other_spins_edge_below_the_valence_band_top_eV": 2.09, "other_spins_edge_above_the_conduction_band_bottom_eV": 0.66, "top_and_bottom_have_opposite_spins": false}, "ground_state": {"method": "r²SCAN+U", "program": "our DFT code", "energy_above_hull_meV_per_atom": 6, "magnetic_order": "ferromagnetic", "kind_of_order_is_decided_in_this_method": false}, "notes_on_the_results": {"notes": ["The remaining notes are on the crystal's structure and ground state.", "The crystal's structure is within 0.1 Å of space group I-4m2.", "The crystal's relaxation began in space group I-4m2 with 12 atoms in the primitive cell, and didn't keep that symmetry.", "The electrons with a U may settle in several states, and this is the lowest that a search found in this cell.", "In our tests on oxides of tetravalent or pentavalent Cr, so narrow a gap in r²SCAN with a U was typically a quarter of HSE06's. So it may be several times too narrow, though the only one that we could set against measurement was too wide."]}, "run_times": {"this_property": ["Our DFT code, r²SCAN+U single point with density of states (24 atoms, 108 k-points, 726-point k-mesh for the density of states, spin-polarised): 5.5 min on 16 vCPUs (AMD EPYC)."]}}